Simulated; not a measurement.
{"formula": "HfPd3Zn2", "space_group": "P-3m1", "property": "Bader charges", "method": {"name": "r²SCAN, with Bader's analysis of the density", "program": "our DFT code", "known_error": "In our tests on over 100 crystals, our DFT code's and VASP's mean charges of an element differed by 0.01 e in the median, and by about 0.3 e at most, in perchlorates, where our DFT code's match a calculation with all the electrons."}, "notes": ["Sites are numbered by element in the order of the structure's list, and are given only where an element's atoms differ by 0.05 e or more.", "A Bader charge is not an oxidation state: in a salt it's usually smaller, and in an alloy it also counts how the atoms share the space.", "Our own script averages the atoms' charges, and gives any maximum of the density on a bond between two like atoms of a non-metal or metalloid to those atoms.", "Electrons between the atoms, as in an electride, count as an atom's unless the density has a maximum there.", "The values leave out spin–orbit coupling."], "structure": {"cell": {"a": 4.425, "c": 10.865}, "sites": [["Hf", "2d", "1/3", "2/3", 0.1734], ["Pd", "2c", 0, 0, 0.2648], ["Pd", "2d", "1/3", "2/3", 0.4217], ["Pd", "2d", "1/3", "2/3", 0.9181], ["Zn", "1a", 0, 0, 0], ["Zn", "1b", 0, 0, 0.5], ["Zn", "2d", "1/3", "2/3", 0.6648]], "relaxed_in": "r²SCAN", "starting_structure": "a calculated one from the Alexandria database"}, "values": {"mean_charges_e": {"Hf": 1.8, "Pd": -0.82, "Zn": 0.33}, "charges_of_unlike_sites_e": {"Pd1": -0.86, "Pd2": -0.59, "Pd3": -1.01, "Zn1": 0.21, "Zn2": 0.46, "Zn3": 0.32}, "mean_basin_volumes_Å3": {"Hf": 12.7, "Pd": 18.3, "Zn": 12.3}}, "ground_state": {"method": "r²SCAN", "program": "our DFT code", "energy_above_hull_meV_per_atom": 31, "magnetic_order": "none"}, "run_times": {"this_property": ["Our DFT code, r²SCAN single point with Bader charges (12 atoms, 605 k-points): 77 s on 4 vCPUs (Intel Xeon)."]}}